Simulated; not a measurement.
{"formula": "ScN", "space_group": "Fm-3m", "property": "point defect", "of": {"defect": "N vacancy"}, "method": {"name": "HSE06 supercell at one k-point, with the atoms relaxed from where r²SCAN left them after a search in PBEsol, and corrected for its size, with r²SCAN's changes of energy in a larger supercell of 128 atoms", "program": "VASP 6.6.1, with our DFT code for the band gap and the permittivities, and pydefect 0.10.1 for the correction", "known_error": "Seven anion vacancies' levels were 0.5 eV from measured ones on average; those tests had no larger supercell and no relaxation in the hybrid."}, "notes": ["Charges from +3 to +1 were calculated, in a supercell of 54 atoms whose images lie 9.5 Å apart. There, at one mean-value k-point, away from Γ, VASP relaxed five defect structures with PBEsol, and then, with r²SCAN, the best at each charge that the defect held. A relaxation stops, often at its first step in the second functional, once it is predicted to gain under 4 meV more in the first or 8 meV in the second, and that gain is counted. One that runs out of steps may have up to 50 meV left. The size correction (after Kumagai and Oba) uses a static permittivity of 50."], "caution": "Some of these results are doubtful; see the notes after them.", "values": {"host_band_gap_eV": 0.92, "stable_charges": null, "transition_levels": [{"charges": "+2/+1", "above_valence_band_eV": null, "below_conduction_band_eV": null}, {"charges": "+1/0", "above_valence_band_eV": null, "below_conduction_band_eV": null}]}, "structure": {"cell": {"a": 4.498}, "sites": [["Sc", "4a", 0, 0, 0], ["N", "4b", 0.5, 0.5, 0.5]], "relaxed_in": "r²SCAN", "starting_structure": "a measured one from the Crystallography Open Database"}, "ground_state": {"method": "r²SCAN", "program": "our DFT code", "energy_above_hull_meV_per_atom": 0, "magnetic_order": "none"}, "notes_on_the_results": {"notes": ["VASP then relaxed the perfect cell and three of the defect's structures in HSE06, on the same lattice. The perfect cell's atoms hardly moved. The valence-band top is the perfect cell's highest level, moved by r²SCAN's step from its k-point to the true top, and the gap of 0.9 eV is HSE06's by our DFT code.", "With r²SCAN, VASP also relaxed the states that are stable or nearly so in a larger supercell, of 128 atoms whose images lie 12.7 Å apart, and corrected them likewise. That changed their energies by −0.22 eV at +2 and −0.14 eV at +1. HSE06 wasn't run in that cell, and its energies at those charges are given the same changes.", "As the Fermi level rises through the gap, the defect's charge seems to go from +2 to +1, then 0. (+2/+1) isn't settled: at a charge of +1, a further electron may well be held like the one before it, but this method can't show by how much. (+1/0) isn't settled: at a charge of +1, a further electron may well be held like the one before it, but this method can't show by how much. It isn't known whether the defect can turn negative.", "Counting from the valence-band top, the study from r²SCAN's energies, in the same gap, has (+2/+1) not settled; (+1/0) not settled. Not all of that study's levels are settled.", "At a charge of +2, with one unpaired electron and 78% of the atoms' spin on six Sc, its 6 nearest Sc (at first 2.25 Å away) move about 0.15 Å outwards.", "The defect's own relaxation in HSE06 gained 0.01 eV at +3, 0.02 eV at +2 and 0.02 eV at +1.", "These further numbers aren't settled. By HSE06's own states, at +3, +2 and +1, (+2/+1) lies 0.04 eV inside the conduction band.", "The remaining notes are on the crystal's structure and ground state.", "In r²SCAN, a gap as narrow as this crystal's is often half the real one, or less."]}, "run_times": {"this_property": ["Our DFT code, r²SCAN single point (2 atoms, 7×7×7 k-mesh): 4 s on 4 vCPUs (AMD EPYC).", "Our DFT code, HSE06 single point with band energies (2 atoms, 9×9×9 k-mesh, bands at 1 k-point): 7 s on 16 vCPUs (AMD EPYC).", "Our DFT code, r²SCAN single point with band energies (2 atoms, 9×9×9 k-mesh, bands at 4 k-points): 3 s on 4 vCPUs (AMD EPYC).", "Our DFT code, r²SCAN DFPT Γ-point phonons, permittivity and Born charges with their ground state (2 atoms, 10×10×10 k-mesh, 14×14×14 k-mesh for the density and further k-points of its own for the field's response): 13 s on 4 vCPUs (AMD EPYC).", "pydefect, finite-size charge corrections, 13 runs: 2 to 3 s each on 4 vCPUs, summing to 32 s.", "Its runs, timed or not, include those on the perfect crystal, and the semilocal search for the defect's structures."]}}